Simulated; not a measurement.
{"formula": "LaMgRh", "space_group": "Pnma", "property": "surface energy and work function", "of": {"face": "(0 0 1)", "termination": "La, with Rh at 0.57 Å beneath it as cut"}, "method": {"name": "r²SCAN on a slab", "program": "dft", "known_error": "In our r²SCAN tests, work functions were 0.2 eV too low on average and up to 0.7 (37 faces of 16 crystals), and five elements' mean surface energies within 21% of measurement; compounds' are untested."}, "notes": ["The surface stress is rough: in our test on one face of a metal, it went from 0.8 to 1.9 N/m with the mesh and the thickness.", "The cut breaks 12.5 La–La (3.82 to 3.97 Å), 12.5 La–Mg (3.37 Å), 12.5 La–Rh (3.03 Å) and 6.3 Mg–Rh (2.96 Å) bonds per nm², for the two new faces together.", "The slab is bare and stoichiometric. A learned potential (PET-OMat) chose its cut and starting positions, from which r²SCAN relaxed it. A reconstruction may have been missed, and no other thickness was tried."], "values": {"surface_energy_J_per_m2": 1.02, "work_function_eV": 2.73, "tensile_surface_stress_averaged_over_directions_N_per_m": 1.1, "outer_atoms_move_out_from_slab_middle_A": {"La": -0.1}}, "structure": {"cell": {"a": 7.669, "b": 4.172, "c": 16.936}, "sites": [["La", "4c", 0.0485, 0.25, 0.2196], ["La", "4c", 0.167, 0.25, 0.4387], ["Mg", "4c", 0.1335, 0.25, 0.6479], ["Mg", "4c", 0.4946, 0.25, 0.5633], ["Rh", "4c", 0.2439, 0.25, 0.0616], ["Rh", "4c", 0.2552, 0.25, 0.8138]], "relaxed_in": "r²SCAN", "starting_structure": "a measured one from the Crystallography Open Database", "slab": {"atoms": 24, "thickness_A": 16.9, "surface_cell": {"a": 4.17, "b": 7.67, "gamma": 90.0}}}, "ground_state": {"method": "r²SCAN", "program": "dft", "energy_above_hull_meV_per_atom": 0, "magnetic_order": "none"}, "notes_on_the_results": {"notes": ["Another cut of this face gives 0.98 J/m²."]}, "run_times": {"this_property": ["The learned potential PET-OMat, first guess at the structure, which DFT may not use (24 atoms): 11 s on 4 vCPUs (AMD EPYC).", "The learned potential PET-OMat, screening and relaxations of candidate slabs, 4 runs: from 49 s (at most 112 atoms, 1 face) to 7.7 min (at most 112 atoms, 14 faces) on 16 vCPUs, summing to 11 min.", "r²SCAN relaxation in a fixed cell, 6 runs (cell with vacuum): from 50 s (24 atoms, 45 k-points, 6 steps) to 6.8 min (96 atoms, 18 k-points, 7 steps) on 16 vCPUs, summing to 14 min.", "r²SCAN single point, 10 runs: from 45 s (24 atoms, 104 k-points, cell with vacuum) to 3.7 min (96 atoms, 26 k-points, cell with vacuum) on 16 vCPUs (Intel Xeon), summing to 17 min.", "Together these used 11 vCPU-hours.", "These runs were for 6 cuts of its faces together."]}}